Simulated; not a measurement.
{"formula": "Zr3PdAl3Si2", "space_group": "P-62m", "property": "magnetic ground state among collinear orders", "method": {"name": "r²SCAN", "program": "dft", "known_error": "On metals with no moment on V to Ni or in an f shell in our tests, it told rightly whether a magnet has a net moment or is an antiferromagnet in 4 of 7, gave moments to 7 of 18 that have no magnetic order, and made weak magnets' moments several times too large. Its competing phases and elements may have used any of our builds. Put on one zero, their energies agreed within 0.13 meV per atom in nine of ten, but about one magnetic run in fifty ended in another state."}, "notes": ["The moments are spins alone, and a site's is that within a sphere whose radius is about 0.4 of its atom's shortest bond."], "caution": "Some of these results are doubtful; see the notes after them.", "values": {"magnetic_order": "ferromagnetic", "kind_of_order_is_decided_in_this_method": false, "net_moment_μB_per_formula_unit": 0.49, "magnetisation_T": 0.038, "site_moments_μB": {"Zr": 0.09}, "spin_polarisation_at_fermi_level_percent": -11, "list_of_orders": [{"order": "parallel spins", "energy_meV_per_magnetic_atom": 0}, {"order": "no moments", "energy_meV_per_magnetic_atom": 1.1}]}, "structure": {"cell": {"a": 6.715, "c": 3.909}, "sites": [["Zr", "3f", 0.4213, 0, 0], ["Pd", "1a", 0, 0, 0], ["Al", "3g", 0.7541, 0, 0.5], ["Si", "2d", "1/3", "2/3", 0.5]], "relaxed_in": "r²SCAN", "starting_structure": "a calculated one from the Alexandria database"}, "ground_state": {"method": "r²SCAN", "program": "dft", "energy_above_hull_meV_per_atom": 76}, "notes_on_the_results": {"notes": ["By their coarse meshes of k-points, the list's energies can be several meV off.", "The polarisation is averaged over about 0.1 eV, and is negative since it favours the minority spin.", "The magnetic order is undecided, since the lowest states are too close to rank with confidence. One of them has no moments, and the values are for another. DFT often gives a metal weak moments that the real one lacks, so this one's may not be real.", "This is the lowest state found from seven collinear starts. The list's distances and energies, per Zr, are from rougher runs with fewer k-points, on the structure relaxed from parallel spins. With the full k-points, and relaxed only where that promised a gain, the best other state lies 2.4 meV per Zr higher."]}}